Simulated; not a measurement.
{"formula": "Sr2MgPd4As3", "space_group": "P-4m2", "property": "relaxed structure and formation energy", "method": {"name": "r²SCAN", "program": "dft", "known_error": "On compounds other than oxides and halides in our tests, it missed measured formation enthalpies by 0.06 eV per atom and volumes by 1.6% on average. Its competing phases and elements may have used any of our builds. Put on one zero, their energies agreed within 0.13 meV per atom in nine of ten, but about one magnetic run in fifty ended in another state."}, "notes": ["A learned potential took the relaxation's first steps, and DFT finished it. No distortion of lower symmetry was looked for, except any that an order of spins or orbitals brings, so the crystal may be unstable against one.", "The hull is built from a list of measured and predicted phases of these elements, in the same method. Most of those were relaxed by a learned potential and then loosely by DFT, which in a few left the potential's cell as it was.", "In our tests the cohesive energies of 22 transition metals missed by 0.4 eV per atom on average, and a compound carries its elements' errors in proportion.", "The states at the Fermi level are averaged over about 0.1 eV.", "A label such as Pd1 counts that element's sites, in the structure's order.", "Our list of phases has no other structure of this formula, so none was compared."], "values": {"formation_energy_eV_per_atom": -0.842, "energy_above_hull_meV_per_atom": 72, "cohesive_energy_eV_per_atom": 3.87, "band_gap_eV": 0.0, "states_at_fermi_level_per_eV_per_atom": 0.47, "unenhanced_sommerfeld_coefficient_mJ_per_K2_per_mol_of_atoms": 1.1, "density_g_per_cm3": 7.05, "volume_Å3_per_atom": 20.02, "magnetic_order": "none", "dimensions_of_bonding": 3, "is_polar": false, "nearest_neighbours_Å": {"Pd–As": 2.49, "Mg–Pd": 2.61, "Sr–As": 3.28}, "neighbours": {"Sr": "6 As (4 at 3.28 and 2 at 3.53 Å), 8 Pd at 3.34 Å and 2 Mg at 3.53 Å [1 more As at 3.92 Å]", "Mg": "4 Pd at 2.61 Å and 4 As at 3.06 Å", "Pd1 and Pd2": "4 As at 2.57 Å, 4 Pd at 3.06 Å and 4 Sr at 3.34 Å [PdAs₄ tetrahedron, angles 107 to 115°]", "Pd3": "3 As (1 at 2.49 and 2 at 2.61 Å) and 2 Mg at 2.61 Å [PdAs₃, flat, with angles of 112 and 124°]", "As1": "4 Pd at 2.61 Å, 4 Mg at 3.06 Å and 4 Sr at 3.53 Å", "As2": "5 Pd (1 at 2.49 and 4 at 2.57 Å) and 4 Sr at 3.28 Å"}, "lowest_mixture_of_other_formulas": [{"formula": "Sr4Pd5As5", "space_group": "Cmcm", "share_of_atoms": 0.467, "formation_energy_eV_per_atom": -1.011, "structure_is_by_analogy": true}, {"formula": "Mg2Pd5As", "space_group": "Pbam", "share_of_atoms": 0.267, "formation_energy_eV_per_atom": -0.615, "structure_is_from": "Alexandria"}, {"formula": "Sr3Pd4As4", "space_group": "Pmmm", "share_of_atoms": 0.183, "formation_energy_eV_per_atom": -0.991, "structure_is_from": "OQMD"}, {"formula": "SrMg2As2", "space_group": "P-3m1", "share_of_atoms": 0.083, "formation_energy_eV_per_atom": -1.161, "structure_is_from": "the Materials Project"}], "energy_above_that_mixture_meV_per_atom": 72}, "structure": {"cell": {"a": 4.333, "c": 10.664}, "sites": [["Sr", "2g", 0, 0.5, 0.2617], ["Mg", "1a", 0, 0, 0], ["Pd", "1c", 0.5, 0.5, 0.5], ["Pd", "1d", 0, 0, 0.5], ["Pd", "2g", 0, 0.5, 0.863], ["As", "1b", 0.5, 0.5, 0], ["As", "2g", 0, 0.5, 0.6297]], "relaxed_in": "r²SCAN", "before_relaxation": {"source": "a calculated one from the Alexandria database", "space_group": "P-4m2", "cell": {"a": 4.368, "c": 10.754}, "sites": [["Sr", "2g", 0, 0.5, 0.2615], ["Mg", "1a", 0, 0, 0], ["Pd", "1c", 0.5, 0.5, 0.5], ["Pd", "1d", 0, 0, 0.5], ["Pd", "2g", 0, 0.5, 0.8626], ["As", "1b", 0.5, 0.5, 0], ["As", "2g", 0, 0.5, 0.6293]]}}, "notes_on_the_results": {"notes": ["Through its 6 As, Sr shares faces with 2 Sr, edges with 2 Sr, 2 Mg and 9 Pd, and corners with 8 Sr (Sr–As–Sr 129 to 139°), 4 Mg and 10 Pd. Through its 4 As, Mg shares edges with 4 Sr, 4 Mg and 4 Pd, and corners with 8 Sr, 4 Mg (Mg–As–Mg 180°) and 8 Pd. Through their 4 As, Pd1 and Pd2 each share edges with 4 Sr and 4 Pd, and corners with 8 Sr and 8 Pd (Pd–As–Pd 115 to 123°). Through its 3 As, Pd3 shares edges with 5 Sr and 2 Mg, and corners with 2 Sr, 4 Mg and 10 Pd (Pd–As–Pd 108 to 123°).", "The formation energy is relative to fcc Sr (ferromagnetic in r²SCAN, unlike the real metal; the moments lower that metal by about 8 meV per Sr atom), hcp Mg, fcc Pd (ferromagnetic in r²SCAN, unlike the real metal; the moments lower that metal by about 10 meV per Pd atom) and black As (not its usual form).", "No lower state came from starting with parallel or opposed spins."]}, "run_times": {"relaxation_and_ground_state": ["The learned potential PET-MAD, first guess at the structure, which DFT may not use (10 atoms): 18 s on 4 vCPUs (AMD EPYC).", "r²SCAN single point, 9 runs (10 atoms): from 14 s (192 k-points, light settings) to 28 s (432 k-points) on 4 vCPUs (AMD EPYC), summing to 3.2 min.", "r²SCAN single point, 3 runs (20 atoms, spin-polarised, light settings): from 22 s (98 k-points) to 36 s (128 k-points) on 16 vCPUs (AMD EPYC), summing to 82 s.", "r²SCAN relaxation (10 atoms, 196 k-points, 5 steps): 12 s on 16 vCPUs (AMD EPYC).", "r²SCAN single point with band energies (10 atoms, 256 k-points, bands at 115 k-points): 14 s on 16 vCPUs (AMD EPYC).", "Together these used 43 vCPU-minutes."]}}